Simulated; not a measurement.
{"formula": "YFe2Si3", "space_group": "Cmcm", "property": "magnetic ground state among collinear orders", "method": {"name": "r²SCAN", "program": "dft", "known_error": "On metals of V to Ni other than oxides and halides in our tests, it told rightly whether a magnet has a net moment or is an antiferromagnet in 82 of 96, made strong magnets' net moments 14% too large on average, and gave moments to 13 of 22 that have no magnetic order. Its competing phases and elements may have used any of our builds. Put on one zero, their energies agreed within 0.13 meV per atom in nine of ten, but about one magnetic run in fifty ended in another state."}, "notes": ["The moments are spins alone, and a site's is that within a sphere whose radius is about 0.4 of its atom's shortest bond.", "r²SCAN puts the magnetic metals Cr, Fe and Co too low in energy beside many of their compounds, so one that has been made can seem unstable, most of all where that element is among its competing phases.", "Plain r²SCAN's moments in the antiferromagnetic metals that we tested were about right where the measured ones are large, but 1 to 2 μB too high where those are about 2 μB or less. Plain r²SCAN also gives moments, small or large, to many metals that have no magnetic order."], "caution": "Some of these results are doubtful; see the notes after them.", "structure": {"cell": {"a": 9.495, "b": 7.397, "c": 4.943}, "sites": [["Y", "4c", 0, 0.1669, 0.25], ["Fe", "8e", 0.2983, 0, 0], ["Si", "4c", 0, 0.569, 0.25], ["Si", "8g", 0.1868, 0.7827, 0.25]], "relaxed_in": "r²SCAN", "starting_structure": "a calculated one from the Alexandria database"}, "values": {"magnetic_order": "antiferromagnetic", "kind_of_order_is_decided_in_this_method": true, "net_moment_μB_per_formula_unit": 0.0, "site_moments_μB": {"Fe": [1.52, -1.52]}, "list_of_orders": [{"order": "the ground state's order (spins opposed in none of the Fe–Fe pairs at 2.47 Å, all at 3.81 Å and all at 3.83 Å)", "energy_meV_per_magnetic_atom": -27}, {"order": "spins opposed in none of the Fe–Fe pairs at 2.47 Å, all at 3.81 Å and none at 3.83 Å", "energy_meV_per_magnetic_atom": -5.2}, {"order": "parallel spins", "energy_meV_per_magnetic_atom": 0}, {"order": "spins opposed in none of the Fe–Fe pairs at 2.47 Å, none at 3.81 Å and all at 3.83 Å", "energy_meV_per_magnetic_atom": 3.8}, {"order": "spins opposed in all of the Fe–Fe pairs at 2.47 Å, all at 3.81 Å and all at 3.83 Å (1.1 μB on Fe)", "energy_meV_per_magnetic_atom": 140}]}, "ground_state": {"method": "r²SCAN", "program": "dft", "energy_above_hull_meV_per_atom": 61}, "notes_on_the_results": {"notes": ["By their coarse meshes of k-points, the list's energies can be several meV off.", "Spins are parallel out to 2.47 Å, and opposed in all of the Fe–Fe pairs at 3.81 Å and in all at 3.83 Å. The spins form alternating (110) layers, 2.4 to 3.5 Å apart.", "This is the lowest state found from 30 collinear starts. The list's distances and energies, per Fe, are from rougher runs with fewer k-points, on one structure close to the final one. With the two compared states relaxed and with the full k-points, this state lies 23 meV per Fe below parallel spins. The list leaves out further states, from +101 up."]}}